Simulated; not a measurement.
{"formula": "In2(SO4)3·5H2O", "space_group": "P-1", "property": "orbital make-up of the electronic states", "method": {"name": "r²SCAN+rVV10, with Löwdin's projections of the states", "program": "our DFT code", "known_error": "In our tests on 61 crystals, our DFT code and VASP agreed within 0.05 eV on a centre and 1 point on a share nine times in ten, but another choice of orbitals often changes a share by 10 to 60% of itself, and typically moves a centre by 0.1 eV, or by 0.3 for an early metal's d and 0.7 for a metal's p."}, "notes": ["Our DFT code projects the states on free atoms' orbitals, made orthogonal by Löwdin's method, and our own script averages over energy, so counts and shares are approximate.", "A shell's centre is the mean energy of the middle 80% of its filled states, over all its element's atoms, and its marks are the means around their 10% and 90% points. Its count includes its share of the bonds, so a formally empty shell has one too.", "What a shell has below the lowest energy that is counted, as in the 2s bands of N, O and F, is left out, so its count can be short.", "Energies are from the valence-band top, and states are counted down to −12 eV, or −17 for In 5s. A shell may have gaps between its marks, so its centre is a mean and needn't be a level. Weight in a distant band can pull a mark far out, and the centre too.", "The shares of the highest filled and the lowest empty state are means over any states that are degenerate with them. Those within 0.3 eV can differ, since a flatter band nearby can outweigh that state.", "The rest of the states lies in shells that aren't named, such as most elements' outer s, or in no orbital, as between the atoms.", "These states are calculated without spin–orbit coupling, which would split In 5p.", "The remaining notes are on the crystal's structure and ground state.", "The gap in r²SCAN+rVV10 is typically 20 to 30% too narrow, by our tests."], "structure": {"cell": {"a": 5.62, "b": 10.728, "c": 11.366, "alpha": 88.53, "beta": 88.45, "gamma": 79.38}, "sites": [["In", "1a", 0, 0, 0], ["In", "1b", 0, 0, 0.5], ["In", "2i", 0.4106, 0.3869, 0.2575], ["H", "2i", 0.1247, 0.616, 0.1668], ["H", "2i", 0.1532, 0.6202, 0.3085], ["H", "2i", 0.2357, 0.6074, 0.9283], ["H", "2i", 0.3021, 0.5869, 0.5524], ["H", "2i", 0.3413, 0.9387, 0.1613], ["H", "2i", 0.3475, 0.8123, 0.0928], ["H", "2i", 0.3707, 0.4659, 0.8984], ["H", "2i", 0.3699, 0.4473, 0.6072], ["H", "2i", 0.4046, 0.9518, 0.3674], ["H", "2i", 0.4292, 0.8188, 0.4373], ["S", "2i", 0.1252, 0.2922, 0.4948], ["S", "2i", 0.2141, 0.2693, 0.0096], ["S", "2i", 0.3051, 0.912, 0.747], ["O", "2i", 0.0243, 0.6669, 0.0323], ["O", "2i", 0.1153, 0.6698, 0.4487], ["O", "2i", 0.1133, 0.9953, 0.6804], ["O", "2i", 0.1356, 0.3748, 0.3883], ["O", "2i", 0.1587, 0.1593, 0.4551], ["O", "2i", 0.2199, 0.5795, 0.2348], ["O", "2i", 0.2221, 0.2931, 0.1378], ["O", "2i", 0.2114, 0.8872, 0.8672], ["O", "2i", 0.2465, 0.1297, 0.9933], ["O", "2i", 0.2377, 0.8873, 0.1236], ["O", "2i", 0.3408, 0.9065, 0.4344], ["O", "2i", 0.3198, 0.3037, 0.5759], ["O", "2i", 0.3463, 0.5558, 0.8721], ["O", "2i", 0.3647, 0.7877, 0.6873], ["O", "2i", 0.4131, 0.3136, 0.9444], ["O", "2i", 0.399, 0.5349, 0.6126], ["O", "2i", 0.4811, 0.0289, 0.2473]], "relaxed_in": "r²SCAN+rVV10", "starting_structure": "a calculated one from the Materials Project"}, "values": {"filled_shells": {"In 5s": {"electrons_per_atom": 0.5, "centre_eV": -6.78, "lower_mark_eV": -9.3, "upper_mark_eV": -3.1}, "In 5p": {"electrons_per_atom": 0.8, "centre_eV": -5.04, "lower_mark_eV": -8.6, "upper_mark_eV": -2.2}, "H 1s": {"electrons_per_atom": 0.4, "centre_eV": -6.85, "lower_mark_eV": -8.1, "upper_mark_eV": -4.3}, "S 3p": {"electrons_per_atom": 1.2, "centre_eV": -5.84, "lower_mark_eV": -7.3, "upper_mark_eV": -3.4}, "O 2p": {"electrons_per_atom": 4.9, "centre_eV": -2.92, "lower_mark_eV": -7.1, "upper_mark_eV": -0.3}}, "shares_within_0.3_eV_of_the_valence_band_top_percent": {"O 2p": 98, "the rest": 1}, "shares_within_0.3_eV_of_the_conduction_band_bottom_percent": {"In 5s": 43, "H 1s": 15, "O 2p": 11, "In 5p": 2, "S 3p": 1, "the rest": 29}, "shares_of_the_highest_filled_state_percent": {"O 2p": 99, "the rest": 1}, "shares_of_the_lowest_empty_state_percent": {"In 5s": 42, "H 1s": 17, "O 2p": 9, "In 5p": 1, "the rest": 31}}, "ground_state": {"method": "r²SCAN+rVV10", "program": "our DFT code", "energy_above_hull_meV_per_atom": 0, "magnetic_order": "none"}, "run_times": {"this_property": ["Our DFT code, r²SCAN+rVV10 single point with density of states (64 atoms, 45 k-points, 300-point k-mesh for the density of states): 4.0 min on 16 vCPUs (AMD EPYC)."]}}